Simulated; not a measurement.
{"formula": "Ba2CrNbO6", "space_group": "P6_3/mmc", "property": "dielectric response", "method": {"name": "r²SCAN+U (U = 1 eV on Cr) finite displacements for the vibrations and the Born charges, by forces and Berry phases, and PBEsol+U (U = 2.8 eV on Cr) perturbation theory for the electronic permittivity, at 0 K, in its magnetic order and averaged over that order's domains", "program": "dft", "known_error": "In our tests on magnetic insulators, nearly all with a U, PBEsol's electronic permittivity on its own structures was typically 17% above the measured one (17 crystals, whose mean errors ran from 5 to 40%), and in CrN, where it stood in as it does here, both permittivities were about 35% above those of one measured film."}, "notes": ["The indices and the reflectance, at normal incidence, hold well below the gap and above the vibrations, and the polarisability is by Clausius and Mossotti's relation. A single permittivity is a mean over directions, and the single index and the reflectance follow from the mean electronic permittivity. The principal indices are listed lowest first, and the birefringence is their spread.", "Tensors have x along a and y in the plane of a and b, and a Born tensor is that of the atom at its site's listed position, with a row for each direction of the field. An element's sites are numbered in the structure's order.", "The listed frequencies are harmonic, at Γ and transverse, with each degenerate set given once. Stability away from Γ wasn't calculated.", "The remaining notes are on the crystal's structure and ground state.", "In our tests on oxides, the gap in r²SCAN with a U missed measured ones by 0.5 eV on average, and was about as often too wide as too narrow.", "r²SCAN+U can choose the wrong magnetic order, or give one to a crystal that really has none."], "caution": "Some of these results are doubtful; see the notes after them.", "structure": {"cell": {"a": 5.749, "c": 18.842}, "sites": [["Ba", "2a", 0, 0, 0], ["Ba", "2c", "1/3", "2/3", 0.25], ["Ba", "4f", "1/3", "2/3", 0.6409], ["Cr", "4e", 0, 0, 0.183], ["Nb", "4f", "1/3", "2/3", 0.0644], ["O", "6g", 0.5, 0, 0], ["O", "6h", 0.8496, 0.6992, 0.25], ["O", "12k", 0.1696, 0.3392, 0.1212]], "relaxed_in": "r²SCAN+U (U = 1 eV on Cr)", "starting_structure": "a calculated one from the Materials Project"}, "values": {"static_permittivity": 33.4, "electronic_permittivity": 5.79, "ionic_permittivity": 27.6, "refractive_index": 2.41, "principal_refractive_indices": [2.389, 2.389, 2.444], "birefringence": 0.055, "reflectance_below_the_gap": 0.171, "electronic_polarisability_Å3_per_formula_unit": 19.8, "static_permittivity_tensor": [[35.7, 0, 0], [0, 35.7, 0], [0, 0, 28.6]], "electronic_permittivity_tensor": [[5.71, 0, 0], [0, 5.71, 0], [0, 0, 5.97]], "born_charges_e": [{"site": "Ba1", "mean": 2.77, "tensor": [[2.93, 0, 0], [0, 2.93, 0], [0, 0, 2.45]]}, {"site": "Ba2", "mean": 2.78, "tensor": [[2.69, 0, 0], [0, 2.69, 0], [0, 0, 2.95]]}, {"site": "Ba3", "mean": 2.94, "tensor": [[2.99, 0, 0], [0, 2.99, 0], [0, 0, 2.83]]}, {"site": "Cr", "mean": 3.14, "tensor": [[2.82, 0, 0], [0, 2.82, 0], [0, 0, 3.77]]}, {"site": "Nb", "mean": 7.63, "tensor": [[7.76, 0, 0], [0, 7.76, 0], [0, 0, 7.39]]}, {"site": "O1", "mean": -3.2, "tensor": [[-1.94, 0, 0], [0, -4.52, 1.98], [0, 2.03, -3.15]]}, {"site": "O2", "mean": -2.36, "tensor": [[-1.68, 0, 0], [0, -2.74, 0], [0, 0, -2.67]]}, {"site": "O3", "mean": -2.71, "tensor": [[-1.73, 0, 0], [0, -3.75, 1.31], [0, 1.3, -2.65]]}], "infrared_active_frequencies_cm-1": [92, 93, 105, 116, 130, 143, 153, 217, 223, 239, 288, 327, 394, 413, 413, 477, 495, 526, 582, 647, 804], "permittivity_that_each_adds": [0.09, 2.13, 0.46, 2.57, 4.47, 1.13, 1.86, 0.01, 8.17, 0.07, 0.98, 2.97, 0.4, 0.03, 0.02, 0.68, 0.82, 0.4, 0.22, 0.07, 0.0], "other_optical_frequencies_cm-1": [55, 64, 88, 98, 99, 106, 109, 114, 115, 115, 131, 144, 148, 151, 172, 172, 174, 176, 182, 217, 225, 227, 235, 259, 267, 278, 288, 288, 297, 305, 310, 320, 322, 371, 376, 376, 380, 396, 408, 413, 427, 428, 440, 443, 457, 498, 521, 573, 573, 582, 609, 621, 622, 715, 756, 758, 805], "highest_polar_longitudinal_frequency_cm-1": 804}, "ground_state": {"method": "r²SCAN+U", "program": "dft", "energy_above_hull_meV_per_atom": 0, "magnetic_order": "antiferromagnetic"}, "notes_on_the_results": {"notes": ["Perturbation theory here doesn't take r²SCAN with spin, so the electronic permittivity is PBEsol+U's, on the same structure. HSE06 gave no electronic permittivity. One of its runs stopped before its end. So PBEsol stood in for HSE06, with a U of 2.8 eV on Cr. In our tests PBEsol+U's value was 8 to 34% above HSE06's in seven magnets, and 81% in one with a narrow gap, so it doesn't compare well with another crystal's in HSE06.", "Of the 27.6 that the ions add to the mean permittivity, 8.17 comes from the vibration at 223 cm⁻¹ (kinetic energy 52% O and 44% Nb), 4.47 from that at 130 cm⁻¹ (51% O and 48% Ba) and 2.97 from that at 327 cm⁻¹ (58% O, 23% Nb and 16% Cr). The lowest vibration that adds 0.1 or more is at 93 cm⁻¹ (85% Ba), and adds 2.13. The polar vibrations' mean frequency, weighted by what each adds and taken over inverse squares, is 158 cm⁻¹.", "The lowest optical vibration's kinetic energy is 54% Ba, 25% Nb and 16% O, and the highest one's 100% O.", "The structure's symmetry forbids piezoelectricity.", "For comparison, the crystal was relaxed again and calculated wholly in PBEsol, with a U of 2.8 eV on Cr. Its volume there is 2.0% smaller. That gives a mean electronic permittivity of 5.88 and a static one of 32.2, with the lowest vibration at 53 cm⁻¹. That relaxation, and any run in PBEsol with phonons or Berry phases, count in this record's times, but not in its values."]}, "run_times": {"this_property": ["r²SCAN+U finite-difference Γ-point phonons with their ground state (80 atoms, 16 k-points, spin-polarised): 4.7 h on 16 vCPUs (AMD EPYC).", "r²SCAN+U single point with Berry-phase polarisation, 40 runs (80 atoms, 30 k-points, spin-polarised): 7.6 to 28 min each on 32 vCPUs, summing to 9.0 h.", "HSE06 single point (80 atoms, 6 k-points, spin-polarised): 2.4 min on 16 vCPUs (AMD EPYC).", "HSE06 DFPT permittivity and Born charges with their ground state, unfinished (80 atoms, 6 k-points, spin-polarised): 10 h on 32 vCPUs (AMD EPYC).", "PBEsol+U single point, 3 runs (80 atoms, spin-polarised): from 22 s (8 k-points) to 66 s (48 k-points) on 16 vCPUs (AMD EPYC), summing to 2.3 min.", "PBEsol+U single point with band energies, 5 runs (80 atoms, 48 k-points, spin-polarised): from 2.0 min (bands at 7 k-points) to 2.5 min (bands at 40 k-points) on 16 vCPUs (AMD EPYC), summing to 11 min.", "PBEsol+U DFPT permittivity and Born charges with their ground state (80 atoms, 16 k-points, 64-point k-mesh for the field's response in a reduced basis, spin-polarised): 37 min on 32 vCPUs (AMD EPYC).", "PBEsol+U relaxation (80 atoms, 8 k-points, spin-polarised, 8 steps): 44 s on 16 vCPUs (AMD EPYC).", "PBEsol+U DFPT Γ-point phonons, permittivity and Born charges with their ground state (80 atoms, 16 k-points, 64-point k-mesh for the field's response in a reduced basis, spin-polarised): 7.2 h on 32 vCPUs (Intel Xeon).", "Together these used 937 vCPU-hours."]}}